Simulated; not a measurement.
{"formula": "Ba3InRu2O9", "space_group": "P-3m1", "property": "magnetic ground state among collinear orders", "method": {"name": "r²SCAN", "program": "dft", "known_error": "On oxides and halides that come out as metals without a U in our tests, it told rightly whether a magnet has a net moment or is an antiferromagnet in 25 of 44, and gave moments to 32 of 38 that have no magnetic order. Its competing phases and elements may have used any of our builds. Put on one zero, their energies agreed within 0.13 meV per atom in nine of ten, but about one magnetic run in fifty ended in another state."}, "notes": ["The moments are spins alone, and a site's is that within a sphere whose radius is about 0.4 of its atom's shortest bond. That holds only a third to three quarters of a 4d or 5d ion's spin.", "A label such as O1 counts that element's sites, in the structure's order.", "Without a U, r²SCAN can turn an insulating oxide or halide with moments into a metal.", "r²SCAN can give a metal moments that are too large, or that the real one lacks, and can choose the wrong order."], "caution": "Some of these results are doubtful; see the notes after them.", "structure": {"cell": {"a": 5.76, "c": 7.071}, "sites": [["Ba", "1a", 0, 0, 0], ["Ba", "2d", "1/3", "2/3", 0.3323], ["In", "1b", 0, 0, 0.5], ["Ru", "2d", "1/3", "2/3", 0.8371], ["O", "3e", 0.5, 0, 0], ["O", "6i", 0.1737, 0.8263, 0.6772]], "relaxed_in": "r²SCAN", "starting_structure": "a calculated one from the Alexandria database"}, "values": {"magnetic_order": "antiferromagnetic", "kind_of_order_is_decided_in_this_method": true, "net_moment_μB_per_formula_unit": 0.0, "site_moments_μB": {"Ru": [1.31, -1.31], "O1": [0.22, -0.22], "O2": [0.11, -0.11]}, "list_of_orders": [{"order": "parallel spins", "energy_meV_per_magnetic_atom": 0}, {"order": "the ground state's order (spins opposed in none of the Ru–Ru pairs at 4.05 Å and all at 5.81 Å)", "energy_meV_per_magnetic_atom": 0.8}, {"order": "spins opposed in 1/6 of the Ru–Ru pairs at 4.05 Å and 1/3 at 5.81 Å", "energy_meV_per_magnetic_atom": 11.4}, {"order": "spins opposed in 1/3 of the Ru–Ru pairs at 4.05 Å and 1/3 at 5.81 Å", "energy_meV_per_magnetic_atom": 23}, {"order": "spins opposed in all of the Ru–Ru pairs at 4.05 Å and none at 5.81 Å", "energy_meV_per_magnetic_atom": 87}]}, "ground_state": {"method": "r²SCAN", "program": "dft", "energy_above_hull_meV_per_atom": 18}, "notes_on_the_results": {"notes": ["By their coarse meshes of k-points, the list's energies can be several meV off.", "The crystal lies 18 meV per atom above another structure of this formula, a measured one (COD 1528017) in space group P6_3/mmc.", "Spins are parallel out to 5.76 Å, and opposed in all of the Ru–Ru pairs at 5.81 Å and in none at 7.04 Å. The spins form (001) layers 2.3 to 4.8 Å apart, two up and two down. The pairs that O bridges at over 140° are Ru–O–Ru at 4.05 Å (180°), all parallel.", "This is the lowest state found from ten collinear starts. The list's distances and energies, per Ru, are from rougher runs with fewer k-points, on the structure relaxed from parallel spins. With the full k-points, and relaxed only where that promised a gain, this state lies 5.0 meV per Ru below parallel spins. Relaxing this order promised next to no gain, so its structure is the one to which the parallel start relaxed. The list leaves out further states, from +24 up.", "The ground state leaves out spin–orbit coupling, which is strong on Ru, and can change or remove the moments, and with them the order and any gap."]}}